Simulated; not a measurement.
{"formula": "LaRhPd2Ga4", "space_group": "R-3m", "property": "relaxed structure and formation energy", "method": {"name": "r²SCAN", "program": "dft", "known_error": "On alloys and other crystals with few anions or none in our tests, it missed measured formation enthalpies by 0.05 eV per atom and volumes by 1.5% on average. Its competing phases and elements may have used any of our builds. Put on one zero, their energies agreed within 0.13 meV per atom in nine of ten, but about one magnetic run in fifty ended in another state."}, "notes": ["A learned potential took the relaxation's first steps, and DFT finished it. No distortion of lower symmetry was looked for, except any that an order of spins or orbitals brings, so the crystal may be unstable against one.", "The hull is built from a list of measured and predicted phases of these elements, in the same method. Most of those were relaxed by a learned potential and then loosely by DFT, which in a few left the potential's cell as it was.", "In our tests the cohesive energies of 22 transition metals missed by 0.4 eV per atom on average, and a compound carries its elements' errors in proportion.", "The states at the Fermi level are averaged over about 0.1 eV.", "A label such as Ga1 counts that element's sites, in the structure's order.", "Our list of phases has no other structure of this formula, so none was compared."], "structure": {"cell": {"a": 4.254, "c": 27.322}, "sites": [["La", "3a", 0, 0, 0], ["Rh", "3b", 0, 0, 0.5], ["Pd", "6c", 0, 0, 0.2314], ["Ga", "6c", 0, 0, 0.134], ["Ga", "6c", 0, 0, 0.4045]], "relaxed_in": "r²SCAN", "before_relaxation": {"source": "a calculated one from the Alexandria database", "space_group": "R-3m", "cell": {"a": 4.304, "c": 27.156}, "sites": [["La", "3a", 0, 0, 0], ["Rh", "3b", 0, 0, 0.5], ["Pd", "6c", 0, 0, 0.2329], ["Ga", "6c", 0, 0, 0.1333], ["Ga", "6c", 0, 0, 0.4029]]}}, "values": {"formation_energy_eV_per_atom": -0.726, "energy_above_hull_meV_per_atom": 71, "cohesive_energy_eV_per_atom": 4.34, "band_gap_eV": 0.0, "states_at_fermi_level_per_eV_per_atom": 0.33, "unenhanced_sommerfeld_coefficient_mJ_per_K2_per_mol_of_atoms": 0.79, "density_g_per_cm3": 8.53, "volume_Å3_per_atom": 17.84, "magnetic_order": "none", "dimensions_of_bonding": 3, "is_polar": false, "nearest_neighbours_Å": {"Pd–Ga": 2.6, "Rh–Ga": 2.61, "La–Ga": 3.13}, "neighbours": {"La": "6 Ga at 3.13 Å [octahedron, angles 86 to 94°]", "Rh": "8 Ga at 2.61 Å and 6 Pd at 3.03 Å", "Pd": "7 Ga (3 at 2.60, 3 at 2.61 and 1 at 2.66 Å) and 3 Rh at 3.03 Å", "Ga1": "4 Pd (3 at 2.61 and 1 at 2.66 Å), 3 Rh at 2.61 Å and 6 Ga (3 at 3.00 and 3 at 3.04 Å)", "Ga2": "3 Pd at 2.60 Å, 1 Rh at 2.61 Å, 3 Ga at 3.00 Å and 3 La at 3.13 Å"}, "shortest_distances_of_other_pairs_Å": {"La–Pd": 3.71}, "lowest_mixture_of_other_formulas": [{"formula": "La2Pd3Ga5", "space_group": "Ibam", "share_of_atoms": 0.625, "formation_energy_eV_per_atom": -0.854, "structure_is_from": "Alexandria"}, {"formula": "RhGa", "space_group": "Pm-3m", "share_of_atoms": 0.25, "formation_energy_eV_per_atom": -0.727, "structure_is_from": "the Materials Project"}, {"formula": "PdGa", "space_group": "P2_13", "share_of_atoms": 0.125, "formation_energy_eV_per_atom": -0.656, "structure_is_from": "the Materials Project"}], "energy_above_that_mixture_meV_per_atom": 71}, "notes_on_the_results": {"notes": ["The formation energy is relative to double hcp La, fcc Rh, fcc Pd (ferromagnetic in r²SCAN, unlike the real metal; the moments lower that metal by about 10 meV per Pd atom) and α-Ga.", "No lower state came from starting with parallel or opposed spins."]}, "run_times": {"relaxation_and_ground_state": ["The learned potential PET-MAD, first guess at the structure, which DFT may not use (8 atoms): 13 s on 4 vCPUs (AMD EPYC).", "r²SCAN single point, 7 runs: from 7 s (8 atoms, 256 k-points, light settings) to 24 s (16 atoms, 128 k-points, spin-polarised, light settings) on 4 vCPUs, summing to 1.8 min.", "r²SCAN single point, 2 runs (16 atoms, 128 k-points, spin-polarised, light settings): 10 to 18 s each on 16 vCPUs (AMD EPYC).", "r²SCAN relaxation (8 atoms, 338 k-points, 5 steps): 10 s on 16 vCPUs (AMD EPYC).", "r²SCAN single point with band energies (8 atoms, 392 k-points, bands at 180 k-points): 9 s on 16 vCPUs (AMD EPYC).", "Together these used 20 vCPU-minutes."]}}